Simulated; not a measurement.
{"formula": "AuGeAs", "space_group": "C2", "property": "point defect", "of": {"defect": "C on As's site"}, "method": {"name": "r²SCAN supercell at one k-point, searched from several starting structures in PBEsol, corrected for its size, and set against HSE06's band edges", "program": "VASP 6.6.1, with our DFT code for the band edges and the permittivity, and pydefect 0.10.1 for the correction", "known_error": "Twenty-four acceptors' levels were 0.26 eV from measured ones on average, and mostly too deep; formation energies were 0.5 eV off for Schottky and Frenkel pairs, nearly all in halides, and a like calculation of neutral oxygen vacancies was 0.8 eV off."}, "notes": ["Charges from +1 to −3 were calculated, in a supercell of 48 atoms whose images lie 9.8 Å apart. There, at one mean-value k-point, away from Γ, VASP relaxed 15 defect structures with PBEsol, and then, with r²SCAN, the best at each charge that the defect held. A relaxation stops, often at its first step in the second functional, once it is predicted to gain under 4 meV more in the first or 8 meV in the second, and that gain is counted. One that runs out of steps may have up to 50 meV left. The size correction (after Kumagai and Oba) uses a static permittivity of 16 to 35 by axis.", "Only the nearest neighbours are listed, so longer bonds may be left out."], "caution": "The crystal's structure or ground state is in some doubt; see the notes after the results.", "structure": {"cell": {"a": 7.51, "b": 6.267, "c": 6.338, "beta": 118.85}, "sites": [["Au", "4c", 0.2486, 0, 0.2468], ["Ge", "4c", 0.1858, 0.3693, 0.0791], ["As", "4c", 0.1853, 0.1255, 0.5851]], "relaxed_in": "r²SCAN", "starting_structure": "a calculated one from the Materials Project"}, "values": {"host_band_gap_eV": 0.45, "stable_charges": [0, -1], "transition_levels": [{"charges": "0/-1", "above_valence_band_eV": 0.0, "below_conduction_band_eV": 0.45, "kind": "shallow acceptor"}], "formation_energy_with_fermi_level_at_valence_band_top_eV": {"0": 3.32, "-1": 3.33}, "formation_energy_with_fermi_level_in_mid_gap_eV": 3.1, "growth_for_these_energies": {"favours_the_defect": "most", "chemical_potentials_from_elements_at_0_K_eV": {"C": 0.0, "As": -0.28}, "in_equilibrium_with": ["elemental Au", "elemental C", "elemental Ge"]}}, "ground_state": {"method": "r²SCAN", "program": "our DFT code", "energy_above_hull_meV_per_atom": 36, "magnetic_order": "none"}, "notes_on_the_results": {"notes": ["Aligned by the mean electrostatic potential, HSE06's valence-band top lies 0.10 eV below r²SCAN's, and its conduction-band bottom 0.10 eV above r²SCAN's, whose gap is 0.26 eV with the supercell's settings. These values leave out spin–orbit coupling, which hardly changes the ground state's gap. Unless it is said below, a deep level stays put while those edges move, so its depth changes by that edge's shift.", "The level (0/−1) is shallow: no deeper state of its hole was found by a search that began in PBEsol, and a hydrogen-like model with a calculated band mass of 0.21 free-electron masses binds it by under 0.01 eV.", "At a charge of −1, it has 1 As at 2.02 Å, 1 Ge at 2.05 Å and 2 Au at 2.28 Å, where As had 1 As at 2.45 Å, 1 Ge at 2.46 Å and 2 Au at 2.53 Å.", "The remaining notes are on the crystal's structure and ground state.", "The crystal lies 36 meV per atom above another structure of this formula, one from our own calculations in space group Cc.", "In r²SCAN, a gap as narrow as this crystal's is often half the real one, or less."]}, "run_times": {"this_property": ["Our DFT code, r²SCAN single point (6 atoms, 75 k-points): 8 s on 4 vCPUs (AMD EPYC).", "Our DFT code, HSE06 single point with band energies, 4 runs (6 atoms, 147 k-points): from 3.0 min (bands at 9 k-points) to 5.5 min (bands at 17 k-points) on 16 vCPUs (AMD EPYC), summing to 18 min.", "Our DFT code, r²SCAN single point with band energies (6 atoms, 144 k-points, bands at 4 k-points): 12 s on 4 vCPUs (AMD EPYC).", "Our DFT code, r²SCAN DFPT Γ-point phonons, permittivity and Born charges with their ground state (6 atoms, 300 k-points, 1,690-point k-mesh for the density and further k-points of its own for the field's response): 3.8 min on 16 vCPUs (AMD EPYC).", "pydefect, finite-size charge corrections, 14 runs: 2 to 3 s each on 4 vCPUs (AMD EPYC), summing to 30 s.", "Its runs, timed or not, include those on the perfect crystal, and any on an element, but not those behind its hull of competing phases."]}}